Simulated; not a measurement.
{"series": "Selective deposition: Mo(NtBu)₂(NMe₂)₂ [bis(tert-butylimido)bis(dimethylamido)molybdenum] on each surface", "what_changes": "the surface", "about": "These values are gathered from the members' own records, and the series may have further members that aren't given here. A pair of members is compared in the methods that have both. The methods disagree on it if two put it in opposite orders, each by more than any stated margin, and it's otherwise too close to tell if one is within that margin. Signs are counted likewise. A percentage is null where the mean size is within the margin. Agreement between methods doesn't show that they're right.", "quantities": [{"quantity": "the whole molecule's adsorption energy, in eV", "methods_and_checks": ["Plane-wave PAW DFT on slabs in the DFT code. Learned potentials proposed the structures, r²SCAN+rVV10 converged them, and any other method is a single point on those. Energies have no zero-point terms. The fastest of the searched reactions is taken for each member, by transition-state theory at 250 °C and 10 Pa, so its sort can change along the series. No rate can exceed the gas's collisions with a site. A star marks what is bound to the surface, and an amorphous face is one small patch, whose sites may not be typical. A product can fall back until its by-product leaves, or until a further step uses it up, which is assumed to take a second. An H atom that splits off an arriving molecule on a metal is assumed not to return. This method's transition states missed our check against measurements: r²SCAN+rVV10 put 18 of 19, mostly of small molecules on silicon and metals, lower against the gas than experiments do, and was off by 0.38 eV on average (76% of their mean size, or 3.7 decades in a rate at 250 °C), and rev-vdW-DF2 by 0.30 eV (59%). A second check judged r²SCAN+rVV10's mean errors by pass marks that we fixed beforehand. Its measurements are mostly of small molecules, and its desorptions mostly of weakly bound ones, near 200 K. The 55 free-energy barriers to desorption from metals were 22% off, mostly too high, which passes, but is no better than guessing one value for all (rev-vdW-DF2 was 30% off, mostly too low, and misses). Without Au and Ag r²SCAN+rVV10's error is 32%, which would miss. The 31 on bare oxides and graphite were 18% off, which passes (rev-vdW-DF2 was 29% off, and misses). The 20 prefactors of desorption were 1.5 decades off, mostly too high, which only just passes, but is no better than guessing one value for all. The 16 free-energy barriers to a first reaction on metals were 26% off, mostly too low, which misses (rev-vdW-DF2 was 26% off, mostly too low, and misses). The 14 free-energy barriers to a layer's decomposition on metals were 51% off, mostly too high, which misses, and is no better than guessing one value for all (rev-vdW-DF2 was 50% off, and misses). The worst was four times too high, in a perfect layer that left its fragments no free site, and 3 more layers gave no value. The 10 chances that a precursor reacts at a collision were 4.2 decades off, too high in 8, which misses, and is no better than guessing one value for all (rev-vdW-DF2 was 4.0 decades off, too high in 8, and misses). About half of those references are our estimates from the dose that saturates a face, whereas the calculation is for its best site. The 12 chances that H₂ or CH₄ reacts at a collision with a metal were 1.6 decades off, too high in 12, which passes (rev-vdW-DF2 was 1.0 decades off, too high in 10, and passes). The 43 full layers' densities were 27% off, which misses. On metals the outcome was right for 42 of 43 molecules that react on heating, and 18 of 27 that leave whole, which misses. Another 5 of its slowest cases hadn't ended. No rate was checked for a precursor of Mo, Ru or Hf, on a native oxide, or for any precursor on a layer. These are calculated steps on ideal slabs, and no forecast of whether or where a film grows, even where the methods agree. A rule that we built on such steps called 22 of 50 published cases of selective deposition rightly (44%), where always saying “no selectivity” gets 25."], "members": [{"member": "AlN(0001), with NH₂ on three in four of the top Al atoms and NH₃ on the rest", "note": "The bound molecule comes within 2.5 Å of its periodic image, so its energy includes that contact.", "r²SCAN+rVV10": -0.97, "rev-vdW-DF2": -0.86, "optB88-vdW": -1.28, "HSE06-D3(BJ)": -1.03, "ωB97M-V": -1.08}, {"member": "Cu₂O(100) with 5.6 bridging OH per nm² (a model of copper's native oxide)", "r²SCAN+rVV10": -1.35, "rev-vdW-DF2": -1.03, "optB88-vdW": -1.39, "HSE06-D3(BJ)": -1.46}, {"member": "Si(100)-(2×1), with one H on each dimer atom", "note": "Its cell is the wider one. Our H-terminated Si(100) is taken to keep all its H, but a dimer's loss of H₂ costs only 2.2 eV on average in r²SCAN+rVV10. So a hot face has some bare dimers, whose reactions are left out, and can outweigh those that are given.", "r²SCAN+rVV10": -0.68, "rev-vdW-DF2": -0.63, "optB88-vdW": -0.89, "HSE06-D3(BJ)": -0.84, "ωB97M-V": -0.83}, {"member": "TiN(111), with a full layer of O in the places of the next N, and H on one O in three", "note": "Its cell is the wider one. No result was reached for addition of the face's O–H to its tert-butylimido ligand, which might be fast. Our oxidised TiN ends in a closed, ordered layer, in which each O is bonded to three Ti, with no terminal OH or open Ti. In r²SCAN+rVV10 at 250 °C, eight inhibitors reacted 3 to 26 decades more slowly on it than on our amorphous TiO₂, so a real, disordered oxide on TiN may be far more reactive.", "r²SCAN+rVV10": -1.41, "rev-vdW-DF2": -1.19, "optB88-vdW": -1.54}, {"member": "a disordered RuO₂ layer on Ru(0001), with 3.8 OH per nm² (a model of ruthenium's native oxide)", "note": "In r²SCAN+rVV10 the sizes of the face's moments grow by 3 μB in all under the bound molecule, and the binding includes that change.", "r²SCAN+rVV10": -3.5, "rev-vdW-DF2": -2.71, "optB88-vdW": -3.12}, {"member": "amorphous Al₂O₃ with 7.2 OH per nm²", "note": "Its cell is the wider one. One of the face's protons moved to, or well towards, another atom under the bound molecule. The binding includes that, and no barrier to it was searched for. D3's coefficients for Mo switch near these structures, by a step of about 0.13 eV for each such atom, so HSE06-D3(BJ)'s values are less sure.", "r²SCAN+rVV10": -1.76, "rev-vdW-DF2": -1.32, "optB88-vdW": -1.71, "HSE06-D3(BJ)": -1.75, "ωB97M-V": -1.79}, {"member": "amorphous MoO₃ with 4.1 OH per nm² (a model of molybdenum's native oxide)", "note": "In r²SCAN+rVV10 both the bound molecule and the face have gained spin, so an electron has probably moved between them, and the binding includes that. The bound molecule is an ion, with a Bader charge of +1.0 e and no bond to the face. D3's coefficients for Mo switch near these structures, by a step of about 0.18 eV for each such atom, so HSE06-D3(BJ)'s values are less sure.", "r²SCAN+rVV10": -1.64, "rev-vdW-DF2": -1.24, "optB88-vdW": -1.75, "HSE06-D3(BJ)": -1.75}, {"member": "amorphous SiO₂ with 4.1 OH per nm²", "r²SCAN+rVV10": -1.36, "rev-vdW-DF2": -1.24, "optB88-vdW": -1.6, "HSE06-D3(BJ)": -1.43, "ωB97M-V": -1.3}, {"member": "amorphous Si₃N₄ with 4.3 NH₂ and 4.3 NH per nm²", "note": "Its cell is the wider one.", "r²SCAN+rVV10": -1.11, "rev-vdW-DF2": -0.93, "optB88-vdW": -1.3, "HSE06-D3(BJ)": -1.22, "ωB97M-V": -1.21}, {"member": "amorphous Ta₂O₅ with 4.7 OH per nm²", "note": "The bound molecule comes within 2.8 Å of its periodic image, so its energy includes that contact. The search for poses also met a reacted state (Mo(NtBu)₂(NMe₂)₂ → MoC₁₂H₃₀N₄(H)*, with what it took from the face in brackets) at about -2.5 eV in r²SCAN+rVV10, below the bound molecule and every product on the surface that is given. No path to it is given, so the molecule may be held more firmly than these values and rates suggest.", "r²SCAN+rVV10": -1.92, "rev-vdW-DF2": -1.61, "optB88-vdW": -2.09, "HSE06-D3(BJ)": -2.06, "ωB97M-V": -2.04}, {"member": "amorphous WO₃ with 4.1 OH per nm² (a model of tungsten's native oxide)", "note": "D3's coefficients for W switch near these structures, by a step of about 0.13 eV for each such atom, so HSE06-D3(BJ)'s values are less sure.", "r²SCAN+rVV10": -1.53, "rev-vdW-DF2": -1.18, "optB88-vdW": -1.69, "HSE06-D3(BJ)": -1.3}, {"member": "bare C54-TiSi₂(001)", "note": "The face has rearranged under the bound molecule, in that 3 of its Si–Si and 2 of its Ti–Si bonds parted. The binding includes that, and no barrier to it was searched for. The bound molecule has a bond far longer than in the gas (Mo–N, by 25%), so it's only loosely called whole.", "r²SCAN+rVV10": -3.76, "rev-vdW-DF2": -3.39, "optB88-vdW": -3.62}, {"member": "bare Co(0001)", "note": "Its cell is the wider one.", "r²SCAN+rVV10": -2.84, "rev-vdW-DF2": -2.19, "optB88-vdW": -2.33}, {"member": "bare Cu(111)", "note": "Its cell is the wider one.", "r²SCAN+rVV10": -1.97, "rev-vdW-DF2": -1.24, "optB88-vdW": -1.43}, {"member": "bare Mo(110)", "note": "Its cell is the wider one.", "r²SCAN+rVV10": -5.3, "rev-vdW-DF2": -4.66, "optB88-vdW": -4.65}, {"member": "bare Pt(111)", "r²SCAN+rVV10": -3.85, "rev-vdW-DF2": -2.96, "optB88-vdW": -3.12}, {"member": "bare TiN(100)", "note": "Its cell is the wider one.", "r²SCAN+rVV10": -4.38, "rev-vdW-DF2": -3.51, "optB88-vdW": -3.94}, {"member": "bare W(110)", "note": "Its cell is the wider one.", "r²SCAN+rVV10": -5.57, "rev-vdW-DF2": -4.83, "optB88-vdW": -4.79}, {"member": "bare cubic TaN(100), distorted", "note": "The bound molecule has a bond far longer than in the gas (Mo–N, by 25%), so it's only loosely called whole. Our TaN(100) has only three planes, which may be too few. ", "r²SCAN+rVV10": -6.69, "rev-vdW-DF2": -5.66, "optB88-vdW": -6.05}, {"member": "methylated amorphous SiO₂ (a model of SiOCH), with 2.8 Si–CH₃ and 1.4 OH per nm²", "r²SCAN+rVV10": -1.07, "rev-vdW-DF2": -0.97, "optB88-vdW": -1.33, "HSE06-D3(BJ)": -1.15, "ωB97M-V": -1.11}, {"member": "β-Si₃N₄(0001) with 6.0 OH and 6.0 NH per nm²", "r²SCAN+rVV10": -1.11, "rev-vdW-DF2": -0.98, "optB88-vdW": -1.31, "HSE06-D3(BJ)": -1.18, "ωB97M-V": -1.11}]}, {"quantity": "the energy of the fastest reaction's top, from the reactants, in eV", "methods_and_checks": ["Plane-wave PAW DFT on slabs in the DFT code. Learned potentials proposed the structures, r²SCAN+rVV10 converged them, and any other method is a single point on those. Energies have no zero-point terms. The fastest of the searched reactions is taken for each member, by transition-state theory at 250 °C and 10 Pa, so its sort can change along the series. No rate can exceed the gas's collisions with a site. A star marks what is bound to the surface, and an amorphous face is one small patch, whose sites may not be typical. A product can fall back until its by-product leaves, or until a further step uses it up, which is assumed to take a second. An H atom that splits off an arriving molecule on a metal is assumed not to return. This method's transition states missed our check against measurements: r²SCAN+rVV10 put 18 of 19, mostly of small molecules on silicon and metals, lower against the gas than experiments do, and was off by 0.38 eV on average (76% of their mean size, or 3.7 decades in a rate at 250 °C), and rev-vdW-DF2 by 0.30 eV (59%). A second check judged r²SCAN+rVV10's mean errors by pass marks that we fixed beforehand. Its measurements are mostly of small molecules, and its desorptions mostly of weakly bound ones, near 200 K. The 55 free-energy barriers to desorption from metals were 22% off, mostly too high, which passes, but is no better than guessing one value for all (rev-vdW-DF2 was 30% off, mostly too low, and misses). Without Au and Ag r²SCAN+rVV10's error is 32%, which would miss. The 31 on bare oxides and graphite were 18% off, which passes (rev-vdW-DF2 was 29% off, and misses). The 20 prefactors of desorption were 1.5 decades off, mostly too high, which only just passes, but is no better than guessing one value for all. The 16 free-energy barriers to a first reaction on metals were 26% off, mostly too low, which misses (rev-vdW-DF2 was 26% off, mostly too low, and misses). The 14 free-energy barriers to a layer's decomposition on metals were 51% off, mostly too high, which misses, and is no better than guessing one value for all (rev-vdW-DF2 was 50% off, and misses). The worst was four times too high, in a perfect layer that left its fragments no free site, and 3 more layers gave no value. The 10 chances that a precursor reacts at a collision were 4.2 decades off, too high in 8, which misses, and is no better than guessing one value for all (rev-vdW-DF2 was 4.0 decades off, too high in 8, and misses). About half of those references are our estimates from the dose that saturates a face, whereas the calculation is for its best site. The 12 chances that H₂ or CH₄ reacts at a collision with a metal were 1.6 decades off, too high in 12, which passes (rev-vdW-DF2 was 1.0 decades off, too high in 10, and passes). The 43 full layers' densities were 27% off, which misses. On metals the outcome was right for 42 of 43 molecules that react on heating, and 18 of 27 that leave whole, which misses. Another 5 of its slowest cases hadn't ended. No rate was checked for a precursor of Mo, Ru or Hf, on a native oxide, or for any precursor on a layer. These are calculated steps on ideal slabs, and no forecast of whether or where a film grows, even where the methods agree. A rule that we built on such steps called 22 of 50 published cases of selective deposition rightly (44%), where always saying “no selectivity” gets 25."], "members": [{"member": "AlN(0001), with NH₂ on three in four of the top Al atoms and NH₃ on the rest", "note": "N–H* + Mo(NtBu)₂(NMe₂)₂ → N–Mo(NtBu)₂(NMe₂)* + HNMe₂. Another proposed path, which might be lower, came to nothing in DFT. The bound molecule comes within 2.5 Å of its periodic image, so its energy includes that contact.", "r²SCAN+rVV10": 0.24, "rev-vdW-DF2": 0.48, "optB88-vdW": 0.06, "HSE06-D3(BJ)": 0.28, "ωB97M-V": 0.17}, {"member": "Cu₂O(100) with 5.6 bridging OH per nm² (a model of copper's native oxide)", "note": "O–H* + Mo(NtBu)₂(NMe₂)₂ → O–Mo(NtBu)₂(NMe₂)* + HNMe₂.", "r²SCAN+rVV10": -1.01, "optB88-vdW": -0.97, "HSE06-D3(BJ)": -1.06}, {"member": "Si(100)-(2×1), with one H on each dimer atom", "note": "Si–H* + Mo(NtBu)₂(NMe₂)₂ → Si–Mo(NtBu)₂(NMe₂)* + HNMe₂. Its saddle is that of one stage of the reaction, and wasn't joined to the reactants and the product, so a higher one may lie on the way. Another reaction is quicker, but mostly turns back (Mo(NtBu)₂(NMe₂)₂ → MoC₁₂H₃₀N₄(H)*, with what it took from the face in brackets). Its cell is the wider one. Our H-terminated Si(100) is taken to keep all its H, but a dimer's loss of H₂ costs only 2.2 eV on average in r²SCAN+rVV10. So a hot face has some bare dimers, whose reactions are left out, and can outweigh those that are given.", "r²SCAN+rVV10": -0.13, "rev-vdW-DF2": -0.13, "optB88-vdW": -0.3, "HSE06-D3(BJ)": -0.28, "ωB97M-V": -0.02}, {"member": "TiN(111), with a full layer of O in the places of the next N, and H on one O in three", "note": "O–H* + Mo(NtBu)₂(NMe₂)₂ → O–Mo(NtBu)₂(NMe₂)* + HNMe₂, with further changes of bonds. A path with no barrier was found. Bonds other than its own changed too, and the energies include that. Its cell is the wider one. No result was reached for addition of the face's O–H to its tert-butylimido ligand, which might be fast. Our oxidised TiN ends in a closed, ordered layer, in which each O is bonded to three Ti, with no terminal OH or open Ti. In r²SCAN+rVV10 at 250 °C, eight inhibitors reacted 3 to 26 decades more slowly on it than on our amorphous TiO₂, so a real, disordered oxide on TiN may be far more reactive."}, {"member": "a disordered RuO₂ layer on Ru(0001), with 3.8 OH per nm² (a model of ruthenium's native oxide)", "note": "O–H* + Mo(NtBu)₂(NMe₂)₂ → O–Mo(NtBu)₂(NMe₂)* + HNMe₂. Its top is the highest structure on the lowest way through all that DFT's search calculated, and may be no true saddle. In r²SCAN+rVV10 its products lie 0.45 eV above that top, which can matter more to its rate. In r²SCAN+rVV10 the sizes of the face's moments grow by 3 μB in all under the bound molecule, and the binding includes that change.", "rev-vdW-DF2": -2.15, "optB88-vdW": -2.54}, {"member": "amorphous Al₂O₃ with 7.2 OH per nm²", "note": "O–H* + Mo(NtBu)₂(NMe₂)₂ → O–Mo(NtBu)₂(NMe₂)* + HNMe₂. Another proposed path, which might be lower, came to nothing in DFT. In r²SCAN+rVV10 its products lie 0.33 eV above that top, which can matter more to its rate. Its cell is the wider one. One of the face's protons moved to, or well towards, another atom under the bound molecule. The binding includes that, and no barrier to it was searched for. D3's coefficients for Mo switch near these structures, by a step of about 0.13 eV for each such atom, so HSE06-D3(BJ)'s values are less sure.", "r²SCAN+rVV10": -1.18, "rev-vdW-DF2": -0.89, "optB88-vdW": -1.28, "HSE06-D3(BJ)": -1.21, "ωB97M-V": -1.25}, {"member": "amorphous MoO₃ with 4.1 OH per nm² (a model of molybdenum's native oxide)", "note": "O–H* + Mo(NtBu)₂(NMe₂)₂ → O–Mo(NtBu)₂(NMe₂)* + HNMe₂. A path with no barrier was found. In r²SCAN+rVV10 both the bound molecule and the face have gained spin, so an electron has probably moved between them, and the binding includes that. The bound molecule is an ion, with a Bader charge of +1.0 e and no bond to the face. D3's coefficients for Mo switch near these structures, by a step of about 0.18 eV for each such atom, so HSE06-D3(BJ)'s values are less sure."}, {"member": "amorphous SiO₂ with 4.1 OH per nm²", "note": "O–H* + Mo(NtBu)₂(NMe₂)₂ → O–Mo(NtBu)₂(NMe₂)* + HNMe₂. A path with no barrier was found."}, {"member": "amorphous Si₃N₄ with 4.3 NH₂ and 4.3 NH per nm²", "note": "N–H* + Mo(NtBu)₂(NMe₂)₂ → N–Mo(NtBu)₂(NMe₂)* + HNMe₂. Its cell is the wider one.", "r²SCAN+rVV10": -0.42, "rev-vdW-DF2": -0.23, "optB88-vdW": -0.57, "HSE06-D3(BJ)": -0.5, "ωB97M-V": -0.42}, {"member": "amorphous Ta₂O₅ with 4.7 OH per nm²", "note": "O–H* + Mo(NtBu)₂(NMe₂)₂ → O–Mo(NtBu)₂(NMe₂)* + HNMe₂. A path with no barrier was found. The bound molecule comes within 2.8 Å of its periodic image, so its energy includes that contact. The search for poses also met a reacted state (Mo(NtBu)₂(NMe₂)₂ → MoC₁₂H₃₀N₄(H)*, with what it took from the face in brackets) at about -2.5 eV in r²SCAN+rVV10, below the bound molecule and every product on the surface that is given. No path to it is given, so the molecule may be held more firmly than these values and rates suggest."}, {"member": "amorphous WO₃ with 4.1 OH per nm² (a model of tungsten's native oxide)", "note": "O–H* + Mo(NtBu)₂(NMe₂)₂ → O–Mo(NtBu)₂(NMe₂)* + HNMe₂. A path with no barrier was found. Bonds other than its own changed too, and the energies include that. D3's coefficients for W switch near these structures, by a step of about 0.13 eV for each such atom, so HSE06-D3(BJ)'s values are less sure."}, {"member": "bare C54-TiSi₂(001)", "note": "Mo(NtBu)₂(NMe₂)₂ → Mo(NtBu)₂(NMe₂)* + NMe₂*. A path with no barrier was found. The face has rearranged under the bound molecule, in that 3 of its Si–Si and 2 of its Ti–Si bonds parted. The binding includes that, and no barrier to it was searched for. The bound molecule has a bond far longer than in the gas (Mo–N, by 25%), so it's only loosely called whole."}, {"member": "bare Co(0001)", "note": "Mo(NtBu)₂(NMe₂)₂ → Mo(NtBu)(NMe₂)₂* + NtBu*. One of its bonds parts where no saddle was located, so its saddle is that of another stage. Its cell is the wider one.", "r²SCAN+rVV10": -2.66, "rev-vdW-DF2": -2.08, "optB88-vdW": -2.2}, {"member": "bare Cu(111)", "note": "Mo(NtBu)₂(NMe₂)₂ → Mo(NtBu)₂(NMe₂)* + NMe₂*. Its cell is the wider one.", "r²SCAN+rVV10": -1.14, "rev-vdW-DF2": -0.44, "optB88-vdW": -0.65}, {"member": "bare Mo(110)", "note": "Mo(NtBu)₂(NMe₂)₂ → Mo(NtBu)(NMe₂)₂* + NtBu*. Its cell is the wider one.", "r²SCAN+rVV10": -4.83, "rev-vdW-DF2": -4.2, "optB88-vdW": -4.22}, {"member": "bare Pt(111)", "note": "Mo(NtBu)₂(NMe₂)₂ → C₁₂H₂₉MoN₄* + H*, by C–H scission.", "r²SCAN+rVV10": -3.15, "rev-vdW-DF2": -2.24, "optB88-vdW": -2.28}, {"member": "bare TiN(100)", "note": "Mo(NtBu)₂(NMe₂)₂ → Mo(NtBu)₂(NMe₂)* + NMe₂*. Its cell is the wider one.", "r²SCAN+rVV10": -3.02, "rev-vdW-DF2": -2.18, "optB88-vdW": -2.62}, {"member": "bare W(110)", "note": "Mo(NtBu)₂(NMe₂)₂ → C₁₂H₂₉MoN₄* + H*, by C–H scission. Its cell is the wider one.", "r²SCAN+rVV10": -5.17, "rev-vdW-DF2": -4.44, "optB88-vdW": -4.32}, {"member": "methylated amorphous SiO₂ (a model of SiOCH), with 2.8 Si–CH₃ and 1.4 OH per nm²", "note": "O–H* + Mo(NtBu)₂(NMe₂)₂ → O–Mo(NtBu)₂(NMe₂)* + HNMe₂.", "r²SCAN+rVV10": -0.87, "rev-vdW-DF2": -0.78, "optB88-vdW": -1.11, "HSE06-D3(BJ)": -0.93, "ωB97M-V": -0.85}, {"member": "β-Si₃N₄(0001) with 6.0 OH and 6.0 NH per nm²", "note": "O–H* + Mo(NtBu)₂(NMe₂)₂ → O–Mo(NtBu)₂(NMe₂)* + HNMe₂. Another proposed path, which might be lower, came to nothing in DFT. Its saddle is very loose, or another motion's.", "r²SCAN+rVV10": -1.04, "rev-vdW-DF2": -0.94, "optB88-vdW": -1.29, "HSE06-D3(BJ)": -1.13, "ωB97M-V": -1.04}]}, {"quantity": "the fastest reaction's barrier from the bound molecule, in eV", "methods_and_checks": ["Plane-wave PAW DFT on slabs in the DFT code. Learned potentials proposed the structures, r²SCAN+rVV10 converged them, and any other method is a single point on those. Energies have no zero-point terms. The fastest of the searched reactions is taken for each member, by transition-state theory at 250 °C and 10 Pa, so its sort can change along the series. No rate can exceed the gas's collisions with a site. A star marks what is bound to the surface, and an amorphous face is one small patch, whose sites may not be typical. A product can fall back until its by-product leaves, or until a further step uses it up, which is assumed to take a second. An H atom that splits off an arriving molecule on a metal is assumed not to return. This method's transition states missed our check against measurements: r²SCAN+rVV10 put 18 of 19, mostly of small molecules on silicon and metals, lower against the gas than experiments do, and was off by 0.38 eV on average (76% of their mean size, or 3.7 decades in a rate at 250 °C), and rev-vdW-DF2 by 0.30 eV (59%). A second check judged r²SCAN+rVV10's mean errors by pass marks that we fixed beforehand. Its measurements are mostly of small molecules, and its desorptions mostly of weakly bound ones, near 200 K. The 55 free-energy barriers to desorption from metals were 22% off, mostly too high, which passes, but is no better than guessing one value for all (rev-vdW-DF2 was 30% off, mostly too low, and misses). Without Au and Ag r²SCAN+rVV10's error is 32%, which would miss. The 31 on bare oxides and graphite were 18% off, which passes (rev-vdW-DF2 was 29% off, and misses). The 20 prefactors of desorption were 1.5 decades off, mostly too high, which only just passes, but is no better than guessing one value for all. The 16 free-energy barriers to a first reaction on metals were 26% off, mostly too low, which misses (rev-vdW-DF2 was 26% off, mostly too low, and misses). The 14 free-energy barriers to a layer's decomposition on metals were 51% off, mostly too high, which misses, and is no better than guessing one value for all (rev-vdW-DF2 was 50% off, and misses). The worst was four times too high, in a perfect layer that left its fragments no free site, and 3 more layers gave no value. The 10 chances that a precursor reacts at a collision were 4.2 decades off, too high in 8, which misses, and is no better than guessing one value for all (rev-vdW-DF2 was 4.0 decades off, too high in 8, and misses). About half of those references are our estimates from the dose that saturates a face, whereas the calculation is for its best site. The 12 chances that H₂ or CH₄ reacts at a collision with a metal were 1.6 decades off, too high in 12, which passes (rev-vdW-DF2 was 1.0 decades off, too high in 10, and passes). The 43 full layers' densities were 27% off, which misses. On metals the outcome was right for 42 of 43 molecules that react on heating, and 18 of 27 that leave whole, which misses. Another 5 of its slowest cases hadn't ended. No rate was checked for a precursor of Mo, Ru or Hf, on a native oxide, or for any precursor on a layer. These are calculated steps on ideal slabs, and no forecast of whether or where a film grows, even where the methods agree. A rule that we built on such steps called 22 of 50 published cases of selective deposition rightly (44%), where always saying “no selectivity” gets 25."], "members": [{"member": "AlN(0001), with NH₂ on three in four of the top Al atoms and NH₃ on the rest", "note": "N–H* + Mo(NtBu)₂(NMe₂)₂ → N–Mo(NtBu)₂(NMe₂)* + HNMe₂. Another proposed path, which might be lower, came to nothing in DFT. The bound molecule comes within 2.5 Å of its periodic image, so its energy includes that contact.", "r²SCAN+rVV10": 1.21, "rev-vdW-DF2": 1.35, "optB88-vdW": 1.35, "HSE06-D3(BJ)": 1.3, "ωB97M-V": 1.25}, {"member": "Cu₂O(100) with 5.6 bridging OH per nm² (a model of copper's native oxide)", "note": "O–H* + Mo(NtBu)₂(NMe₂)₂ → O–Mo(NtBu)₂(NMe₂)* + HNMe₂.", "r²SCAN+rVV10": 0.34, "rev-vdW-DF2": 0.4, "optB88-vdW": 0.42, "HSE06-D3(BJ)": 0.4}, {"member": "Si(100)-(2×1), with one H on each dimer atom", "note": "Si–H* + Mo(NtBu)₂(NMe₂)₂ → Si–Mo(NtBu)₂(NMe₂)* + HNMe₂. Its saddle is that of one stage of the reaction, and wasn't joined to the reactants and the product, so a higher one may lie on the way. Another reaction is quicker, but mostly turns back (Mo(NtBu)₂(NMe₂)₂ → MoC₁₂H₃₀N₄(H)*, with what it took from the face in brackets). Its cell is the wider one. Our H-terminated Si(100) is taken to keep all its H, but a dimer's loss of H₂ costs only 2.2 eV on average in r²SCAN+rVV10. So a hot face has some bare dimers, whose reactions are left out, and can outweigh those that are given.", "r²SCAN+rVV10": 0.55, "rev-vdW-DF2": 0.5, "optB88-vdW": 0.59, "HSE06-D3(BJ)": 0.56, "ωB97M-V": 0.82}, {"member": "a disordered RuO₂ layer on Ru(0001), with 3.8 OH per nm² (a model of ruthenium's native oxide)", "note": "O–H* + Mo(NtBu)₂(NMe₂)₂ → O–Mo(NtBu)₂(NMe₂)* + HNMe₂. Its top is the highest structure on the lowest way through all that DFT's search calculated, and may be no true saddle. In r²SCAN+rVV10 its products lie 0.45 eV above that top, which can matter more to its rate. In r²SCAN+rVV10 the sizes of the face's moments grow by 3 μB in all under the bound molecule, and the binding includes that change.", "rev-vdW-DF2": 0.56, "optB88-vdW": 0.58}, {"member": "amorphous Al₂O₃ with 7.2 OH per nm²", "note": "O–H* + Mo(NtBu)₂(NMe₂)₂ → O–Mo(NtBu)₂(NMe₂)* + HNMe₂. Another proposed path, which might be lower, came to nothing in DFT. In r²SCAN+rVV10 its products lie 0.33 eV above that top, which can matter more to its rate. Its cell is the wider one. One of the face's protons moved to, or well towards, another atom under the bound molecule. The binding includes that, and no barrier to it was searched for. D3's coefficients for Mo switch near these structures, by a step of about 0.13 eV for each such atom, so HSE06-D3(BJ)'s values are less sure.", "r²SCAN+rVV10": 0.57, "rev-vdW-DF2": 0.43, "optB88-vdW": 0.44, "HSE06-D3(BJ)": 0.55, "ωB97M-V": 0.54}, {"member": "amorphous Si₃N₄ with 4.3 NH₂ and 4.3 NH per nm²", "note": "N–H* + Mo(NtBu)₂(NMe₂)₂ → N–Mo(NtBu)₂(NMe₂)* + HNMe₂. Its cell is the wider one.", "r²SCAN+rVV10": 0.69, "rev-vdW-DF2": 0.7, "optB88-vdW": 0.73, "HSE06-D3(BJ)": 0.72, "ωB97M-V": 0.79}, {"member": "bare Co(0001)", "note": "Mo(NtBu)₂(NMe₂)₂ → Mo(NtBu)(NMe₂)₂* + NtBu*. One of its bonds parts where no saddle was located, so its saddle is that of another stage. Its cell is the wider one.", "r²SCAN+rVV10": 0.18, "rev-vdW-DF2": 0.11, "optB88-vdW": 0.13}, {"member": "bare Cu(111)", "note": "Mo(NtBu)₂(NMe₂)₂ → Mo(NtBu)₂(NMe₂)* + NMe₂*. Its cell is the wider one.", "r²SCAN+rVV10": 0.83, "rev-vdW-DF2": 0.79, "optB88-vdW": 0.78}, {"member": "bare Mo(110)", "note": "Mo(NtBu)₂(NMe₂)₂ → Mo(NtBu)(NMe₂)₂* + NtBu*. Its cell is the wider one.", "r²SCAN+rVV10": 0.47, "rev-vdW-DF2": 0.46, "optB88-vdW": 0.43}, {"member": "bare Pt(111)", "note": "Mo(NtBu)₂(NMe₂)₂ → C₁₂H₂₉MoN₄* + H*, by C–H scission.", "r²SCAN+rVV10": 0.7, "rev-vdW-DF2": 0.72, "optB88-vdW": 0.84}, {"member": "bare TiN(100)", "note": "Mo(NtBu)₂(NMe₂)₂ → Mo(NtBu)₂(NMe₂)* + NMe₂*. Its cell is the wider one.", "r²SCAN+rVV10": 1.36, "rev-vdW-DF2": 1.33, "optB88-vdW": 1.32}, {"member": "bare W(110)", "note": "Mo(NtBu)₂(NMe₂)₂ → C₁₂H₂₉MoN₄* + H*, by C–H scission. Its cell is the wider one.", "r²SCAN+rVV10": 0.4, "rev-vdW-DF2": 0.39, "optB88-vdW": 0.47}, {"member": "methylated amorphous SiO₂ (a model of SiOCH), with 2.8 Si–CH₃ and 1.4 OH per nm²", "note": "O–H* + Mo(NtBu)₂(NMe₂)₂ → O–Mo(NtBu)₂(NMe₂)* + HNMe₂.", "r²SCAN+rVV10": 0.2, "rev-vdW-DF2": 0.18, "optB88-vdW": 0.22, "HSE06-D3(BJ)": 0.22, "ωB97M-V": 0.26}, {"member": "β-Si₃N₄(0001) with 6.0 OH and 6.0 NH per nm²", "note": "O–H* + Mo(NtBu)₂(NMe₂)₂ → O–Mo(NtBu)₂(NMe₂)* + HNMe₂. Another proposed path, which might be lower, came to nothing in DFT. Its saddle is very loose, or another motion's.", "r²SCAN+rVV10": 0.07, "rev-vdW-DF2": 0.04, "optB88-vdW": 0.01, "HSE06-D3(BJ)": 0.05, "ωB97M-V": 0.07}]}, {"quantity": "the fastest reaction's effective free-energy barrier G at 250 °C and 10 Pa, in eV, such that its rate for a site is (kT/h) exp(−G/kT)", "methods_and_checks": ["Plane-wave PAW DFT on slabs in the DFT code. Learned potentials proposed the structures, r²SCAN+rVV10 converged them, and any other method is a single point on those. Energies have no zero-point terms. The fastest of the searched reactions is taken for each member, by transition-state theory at 250 °C and 10 Pa, so its sort can change along the series. No rate can exceed the gas's collisions with a site. A star marks what is bound to the surface, and an amorphous face is one small patch, whose sites may not be typical. A product can fall back until its by-product leaves, or until a further step uses it up, which is assumed to take a second. An H atom that splits off an arriving molecule on a metal is assumed not to return. This method's transition states missed our check against measurements: r²SCAN+rVV10 put 18 of 19, mostly of small molecules on silicon and metals, lower against the gas than experiments do, and was off by 0.38 eV on average (76% of their mean size, or 3.7 decades in a rate at 250 °C), and rev-vdW-DF2 by 0.30 eV (59%). A second check judged r²SCAN+rVV10's mean errors by pass marks that we fixed beforehand. Its measurements are mostly of small molecules, and its desorptions mostly of weakly bound ones, near 200 K. The 55 free-energy barriers to desorption from metals were 22% off, mostly too high, which passes, but is no better than guessing one value for all (rev-vdW-DF2 was 30% off, mostly too low, and misses). Without Au and Ag r²SCAN+rVV10's error is 32%, which would miss. The 31 on bare oxides and graphite were 18% off, which passes (rev-vdW-DF2 was 29% off, and misses). The 20 prefactors of desorption were 1.5 decades off, mostly too high, which only just passes, but is no better than guessing one value for all. The 16 free-energy barriers to a first reaction on metals were 26% off, mostly too low, which misses (rev-vdW-DF2 was 26% off, mostly too low, and misses). The 14 free-energy barriers to a layer's decomposition on metals were 51% off, mostly too high, which misses, and is no better than guessing one value for all (rev-vdW-DF2 was 50% off, and misses). The worst was four times too high, in a perfect layer that left its fragments no free site, and 3 more layers gave no value. The 10 chances that a precursor reacts at a collision were 4.2 decades off, too high in 8, which misses, and is no better than guessing one value for all (rev-vdW-DF2 was 4.0 decades off, too high in 8, and misses). About half of those references are our estimates from the dose that saturates a face, whereas the calculation is for its best site. The 12 chances that H₂ or CH₄ reacts at a collision with a metal were 1.6 decades off, too high in 12, which passes (rev-vdW-DF2 was 1.0 decades off, too high in 10, and passes). The 43 full layers' densities were 27% off, which misses. On metals the outcome was right for 42 of 43 molecules that react on heating, and 18 of 27 that leave whole, which misses. Another 5 of its slowest cases hadn't ended. No rate was checked for a precursor of Mo, Ru or Hf, on a native oxide, or for any precursor on a layer. These are calculated steps on ideal slabs, and no forecast of whether or where a film grows, even where the methods agree. A rule that we built on such steps called 22 of 50 published cases of selective deposition rightly (44%), where always saying “no selectivity” gets 25."], "members": [{"member": "AlN(0001), with NH₂ on three in four of the top Al atoms and NH₃ on the rest", "note": "N–H* + Mo(NtBu)₂(NMe₂)₂ → N–Mo(NtBu)₂(NMe₂)* + HNMe₂. Another proposed path, which might be lower, came to nothing in DFT. In r²SCAN+rVV10 that rate is 10^-8.9 s⁻¹. The bound molecule comes within 2.5 Å of its periodic image, so its energy includes that contact.", "r²SCAN+rVV10": 2.28, "rev-vdW-DF2": 2.52, "optB88-vdW": 2.08, "HSE06-D3(BJ)": 2.3, "ωB97M-V": 2.17}, {"member": "Cu₂O(100) with 5.6 bridging OH per nm² (a model of copper's native oxide)", "note": "O–H* + Mo(NtBu)₂(NMe₂)₂ → O–Mo(NtBu)₂(NMe₂)* + HNMe₂. In r²SCAN+rVV10 that rate is 10^3.5 s⁻¹.", "r²SCAN+rVV10": 0.99, "rev-vdW-DF2": 1.36, "optB88-vdW": 1.02, "HSE06-D3(BJ)": 0.96}, {"member": "Si(100)-(2×1), with one H on each dimer atom", "note": "Si–H* + Mo(NtBu)₂(NMe₂)₂ → Si–Mo(NtBu)₂(NMe₂)* + HNMe₂. Its saddle is that of one stage of the reaction, and wasn't joined to the reactants and the product, so a higher one may lie on the way. Another reaction is quicker, but mostly turns back (Mo(NtBu)₂(NMe₂)₂ → MoC₁₂H₃₀N₄(H)*, with what it took from the face in brackets). In r²SCAN+rVV10 that rate is 10^-1.8 s⁻¹. Its cell is the wider one. Our H-terminated Si(100) is taken to keep all its H, but a dimer's loss of H₂ costs only 2.2 eV on average in r²SCAN+rVV10. So a hot face has some bare dimers, whose reactions are left out, and can outweigh those that are given.", "r²SCAN+rVV10": 1.54, "rev-vdW-DF2": 1.54, "optB88-vdW": 1.38, "HSE06-D3(BJ)": 1.39, "ωB97M-V": 1.66}, {"member": "TiN(111), with a full layer of O in the places of the next N, and H on one O in three", "note": "O–H* + Mo(NtBu)₂(NMe₂)₂ → O–Mo(NtBu)₂(NMe₂)* + HNMe₂, with further changes of bonds. A path with no barrier was found. Bonds other than its own changed too, and the energies include that. In r²SCAN+rVV10 that rate is 10^4.1 s⁻¹. Its cell is the wider one. No result was reached for addition of the face's O–H to its tert-butylimido ligand, which might be fast. Our oxidised TiN ends in a closed, ordered layer, in which each O is bonded to three Ti, with no terminal OH or open Ti. In r²SCAN+rVV10 at 250 °C, eight inhibitors reacted 3 to 26 decades more slowly on it than on our amorphous TiO₂, so a real, disordered oxide on TiN may be far more reactive.", "r²SCAN+rVV10": 0.93, "rev-vdW-DF2": 0.93, "optB88-vdW": 0.93}, {"member": "a disordered RuO₂ layer on Ru(0001), with 3.8 OH per nm² (a model of ruthenium's native oxide)", "note": "O–H* + Mo(NtBu)₂(NMe₂)₂ → O–Mo(NtBu)₂(NMe₂)* + HNMe₂. Its top is the highest structure on the lowest way through all that DFT's search calculated, and may be no true saddle. In r²SCAN+rVV10 its products lie 0.45 eV above that top, which can matter more to its rate. In r²SCAN+rVV10 that rate is 10^4.1 s⁻¹. Even unreacted, the molecule stays bound for over a second. In r²SCAN+rVV10 the sizes of the face's moments grow by 3 μB in all under the bound molecule, and the binding includes that change.", "r²SCAN+rVV10": 0.93, "rev-vdW-DF2": 0.93, "optB88-vdW": 0.93}, {"member": "amorphous Al₂O₃ with 7.2 OH per nm²", "note": "O–H* + Mo(NtBu)₂(NMe₂)₂ → O–Mo(NtBu)₂(NMe₂)* + HNMe₂. Another proposed path, which might be lower, came to nothing in DFT. In r²SCAN+rVV10 its products lie 0.33 eV above that top, which can matter more to its rate. In r²SCAN+rVV10 that rate is 10^4.1 s⁻¹. Its cell is the wider one. One of the face's protons moved to, or well towards, another atom under the bound molecule. The binding includes that, and no barrier to it was searched for. D3's coefficients for Mo switch near these structures, by a step of about 0.13 eV for each such atom, so HSE06-D3(BJ)'s values are less sure.", "r²SCAN+rVV10": 0.93, "rev-vdW-DF2": 1.09, "optB88-vdW": 0.93, "HSE06-D3(BJ)": 0.93, "ωB97M-V": 0.93}, {"member": "amorphous MoO₃ with 4.1 OH per nm² (a model of molybdenum's native oxide)", "note": "O–H* + Mo(NtBu)₂(NMe₂)₂ → O–Mo(NtBu)₂(NMe₂)* + HNMe₂. A path with no barrier was found. In r²SCAN+rVV10 that rate is 10^4.1 s⁻¹. In r²SCAN+rVV10 both the bound molecule and the face have gained spin, so an electron has probably moved between them, and the binding includes that. The bound molecule is an ion, with a Bader charge of +1.0 e and no bond to the face. D3's coefficients for Mo switch near these structures, by a step of about 0.18 eV for each such atom, so HSE06-D3(BJ)'s values are less sure.", "r²SCAN+rVV10": 0.93, "rev-vdW-DF2": 0.93, "optB88-vdW": 0.93, "HSE06-D3(BJ)": 0.93}, {"member": "amorphous SiO₂ with 4.1 OH per nm²", "note": "O–H* + Mo(NtBu)₂(NMe₂)₂ → O–Mo(NtBu)₂(NMe₂)* + HNMe₂. A path with no barrier was found. In r²SCAN+rVV10 that rate is 10^4.1 s⁻¹.", "r²SCAN+rVV10": 0.93, "rev-vdW-DF2": 0.93, "optB88-vdW": 0.93, "HSE06-D3(BJ)": 0.93, "ωB97M-V": 0.93}, {"member": "amorphous Si₃N₄ with 4.3 NH₂ and 4.3 NH per nm²", "note": "N–H* + Mo(NtBu)₂(NMe₂)₂ → N–Mo(NtBu)₂(NMe₂)* + HNMe₂. In r²SCAN+rVV10 that rate is 10^-1.3 s⁻¹. Its cell is the wider one.", "r²SCAN+rVV10": 1.49, "rev-vdW-DF2": 1.69, "optB88-vdW": 1.35, "HSE06-D3(BJ)": 1.42, "ωB97M-V": 1.49}, {"member": "amorphous Ta₂O₅ with 4.7 OH per nm²", "note": "O–H* + Mo(NtBu)₂(NMe₂)₂ → O–Mo(NtBu)₂(NMe₂)* + HNMe₂. A path with no barrier was found. In r²SCAN+rVV10 that rate is 10^4.1 s⁻¹. The bound molecule comes within 2.8 Å of its periodic image, so its energy includes that contact. The search for poses also met a reacted state (Mo(NtBu)₂(NMe₂)₂ → MoC₁₂H₃₀N₄(H)*, with what it took from the face in brackets) at about -2.5 eV in r²SCAN+rVV10, below the bound molecule and every product on the surface that is given. No path to it is given, so the molecule may be held more firmly than these values and rates suggest.", "r²SCAN+rVV10": 0.93, "rev-vdW-DF2": 0.93, "optB88-vdW": 0.93, "HSE06-D3(BJ)": 0.93, "ωB97M-V": 0.93}, {"member": "amorphous WO₃ with 4.1 OH per nm² (a model of tungsten's native oxide)", "note": "O–H* + Mo(NtBu)₂(NMe₂)₂ → O–Mo(NtBu)₂(NMe₂)* + HNMe₂. A path with no barrier was found. Bonds other than its own changed too, and the energies include that. In r²SCAN+rVV10 that rate is 10^4.1 s⁻¹. D3's coefficients for W switch near these structures, by a step of about 0.13 eV for each such atom, so HSE06-D3(BJ)'s values are less sure.", "r²SCAN+rVV10": 0.93, "rev-vdW-DF2": 0.93, "optB88-vdW": 0.93, "HSE06-D3(BJ)": 0.93}, {"member": "bare C54-TiSi₂(001)", "note": "Mo(NtBu)₂(NMe₂)₂ → Mo(NtBu)₂(NMe₂)* + NMe₂*. A path with no barrier was found. In r²SCAN+rVV10 that rate is 10^4.1 s⁻¹. Even unreacted, the molecule stays bound for over a second. The face has rearranged under the bound molecule, in that 3 of its Si–Si and 2 of its Ti–Si bonds parted. The binding includes that, and no barrier to it was searched for. The bound molecule has a bond far longer than in the gas (Mo–N, by 25%), so it's only loosely called whole.", "r²SCAN+rVV10": 0.93, "rev-vdW-DF2": 0.93, "optB88-vdW": 0.93}, {"member": "bare Co(0001)", "note": "Mo(NtBu)₂(NMe₂)₂ → Mo(NtBu)(NMe₂)₂* + NtBu*. One of its bonds parts where no saddle was located, so its saddle is that of another stage. In r²SCAN+rVV10 that rate is 10^4.1 s⁻¹. Even unreacted, the molecule stays bound for over a second. Its cell is the wider one.", "r²SCAN+rVV10": 0.93, "rev-vdW-DF2": 0.93, "optB88-vdW": 0.93}, {"member": "bare Cu(111)", "note": "Mo(NtBu)₂(NMe₂)₂ → Mo(NtBu)₂(NMe₂)* + NMe₂*. In r²SCAN+rVV10 that rate is 10^4.0 s⁻¹. Its cell is the wider one.", "r²SCAN+rVV10": 0.93, "rev-vdW-DF2": 1.56, "optB88-vdW": 1.34}, {"member": "bare Mo(110)", "note": "Mo(NtBu)₂(NMe₂)₂ → Mo(NtBu)(NMe₂)₂* + NtBu*. In r²SCAN+rVV10 that rate is 10^4.1 s⁻¹. Even unreacted, the molecule stays bound for over a second. Its cell is the wider one.", "r²SCAN+rVV10": 0.93, "rev-vdW-DF2": 0.93, "optB88-vdW": 0.93}, {"member": "bare Pt(111)", "note": "Mo(NtBu)₂(NMe₂)₂ → C₁₂H₂₉MoN₄* + H*, by C–H scission. In r²SCAN+rVV10 that rate is 10^4.1 s⁻¹. Even unreacted, the molecule stays bound for over a second.", "r²SCAN+rVV10": 0.93, "rev-vdW-DF2": 0.93, "optB88-vdW": 0.93}, {"member": "bare TiN(100)", "note": "Mo(NtBu)₂(NMe₂)₂ → Mo(NtBu)₂(NMe₂)* + NMe₂*. In r²SCAN+rVV10 that rate is 10^0.3 s⁻¹. By r²SCAN+rVV10 at 250 °C its product mostly falls back, so its rate rests on the assumed further step, and would be higher if that is quicker. Even unreacted, the molecule stays bound for over a second. Its cell is the wider one.", "r²SCAN+rVV10": 1.33, "rev-vdW-DF2": 1.32, "optB88-vdW": 1.3}, {"member": "bare W(110)", "note": "Mo(NtBu)₂(NMe₂)₂ → C₁₂H₂₉MoN₄* + H*, by C–H scission. In r²SCAN+rVV10 that rate is 10^4.1 s⁻¹. Even unreacted, the molecule stays bound for over a second. Its cell is the wider one.", "r²SCAN+rVV10": 0.93, "rev-vdW-DF2": 0.93, "optB88-vdW": 0.93}, {"member": "methylated amorphous SiO₂ (a model of SiOCH), with 2.8 Si–CH₃ and 1.4 OH per nm²", "note": "O–H* + Mo(NtBu)₂(NMe₂)₂ → O–Mo(NtBu)₂(NMe₂)* + HNMe₂. In r²SCAN+rVV10 that rate is 10^3.9 s⁻¹.", "r²SCAN+rVV10": 0.95, "rev-vdW-DF2": 1.0, "optB88-vdW": 0.93, "HSE06-D3(BJ)": 0.93, "ωB97M-V": 0.96}, {"member": "β-Si₃N₄(0001) with 6.0 OH and 6.0 NH per nm²", "note": "O–H* + Mo(NtBu)₂(NMe₂)₂ → O–Mo(NtBu)₂(NMe₂)* + HNMe₂. Another proposed path, which might be lower, came to nothing in DFT. Its saddle is very loose, or another motion's. In r²SCAN+rVV10 that rate is 10^3.8 s⁻¹.", "r²SCAN+rVV10": 0.95, "rev-vdW-DF2": 1.02, "optB88-vdW": 0.93, "HSE06-D3(BJ)": 0.93, "ωB97M-V": 0.95}]}]}